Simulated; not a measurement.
{"formula": "BiTaTe2", "space_group": "P1", "property": "electric field gradients and quadrupole couplings", "method": {"name": "r²SCAN+rVV10", "program": "dft", "known_error": "In our tests on 74 crystals, 83 quadrupole couplings of various elements lay typically 10% from the measured ones, and within 25% four times in five, though small ones can be far off."}, "notes": ["The gradients are for atoms at rest. Vzz is the tensor's principal value of largest size. A coupling is the size of eQVzz/h, for the isotope's tabulated quadrupole moment Q (Stone, IAEA, INDC(NDS)-0833, 2021, and for Bi arXiv:2503.19488). A site's number counts its element's sites in the structure's order. The gradients are calculated with harder PAW data than usual, which can change the gradients at elements other than Bi by about a tenth.", "Spin–orbit coupling is left out, which can move the gradients at and beside Bi, Ta and Te. In our tests it moved some heavy elements' by next to nothing, and Bi's in Bi₂Se₃ by over half."], "values": {"sites": {"Bi1": {"Vzz_1e21_V_per_m2": 94.0, "asymmetry": 0.24, "Vzz_axis": "towards a neighbouring Te", "isotope": "209Bi", "quadrupole_coupling_size_MHz": 960, "highest_NQR_line_MHz": 159}, "Bi2": {"Vzz_1e21_V_per_m2": 58.0, "asymmetry": 0.32, "Vzz_axis": "towards a neighbouring Te", "isotope": "209Bi", "quadrupole_coupling_size_MHz": 592, "highest_NQR_line_MHz": 97.8}, "Ta1": {"Vzz_1e21_V_per_m2": -10.6, "asymmetry": 0.58, "isotope": "181Ta", "quadrupole_coupling_size_MHz": 812, "highest_NQR_line_MHz": 168}, "Ta2": {"Vzz_1e21_V_per_m2": -11.9, "asymmetry": 0.57, "isotope": "181Ta", "quadrupole_coupling_size_MHz": 911, "highest_NQR_line_MHz": 189}, "Te1": {"Vzz_1e21_V_per_m2": 14.8, "asymmetry": 0.67}, "Te2": {"Vzz_1e21_V_per_m2": 26.4, "asymmetry": 0.55}, "Te3": {"Vzz_1e21_V_per_m2": 22.5, "asymmetry": 0.52}, "Te4": {"Vzz_1e21_V_per_m2": -12.7, "asymmetry": 0.76}}}, "structure": {"cell": {"a": 3.534, "b": 6.631, "c": 9.925, "alpha": 84.41, "beta": 88.83, "gamma": 89.47}, "sites": [["Bi", "1a", 0, 0, 0], ["Bi", "1a", 0.1272, 0.5505, 0.0712], ["Ta", "1a", 0.1627, 0.1232, 0.5065], ["Ta", "1a", 0.6649, 0.76, 0.518], ["Te", "1a", 0.1484, 0.8276, 0.7232], ["Te", "1a", 0.1693, 0.5282, 0.3705], ["Te", "1a", 0.6531, 0.3476, 0.6654], ["Te", "1a", 0.6815, 0.0514, 0.3011]], "relaxed_in": "r²SCAN+rVV10", "starting_structure": "a calculated one from the Alexandria database"}, "ground_state": {"method": "r²SCAN+rVV10", "program": "dft", "energy_above_hull_meV_per_atom": 76, "magnetic_order": "none"}, "notes_on_the_results": {"notes": ["By Löwdin's projections, Bi1's p orbital along the axis of Vzz holds 0.74 electrons, and the two across it 1.10 each on average; Bi2's p orbital along the axis of Vzz holds 0.83 electrons, and the two across it 1.10 each on average. These counts move charge from anions to cations, so they compare only between sites with like neighbours, and to about 0.03 electron. In our tests such counts followed large changes of a gradient, but not always those of about 10%.", "At Ta1, Ta2, Te1, Te2, Te3 and Te4, a coarser mesh of k-points may change the gradient by up to a quarter, or by 0.04 × 10²¹ V/m² where it is small."]}, "run_times": {"this_property": ["r²SCAN+rVV10 single point with electric field gradients, 2 runs (8 atoms, 800 eV cutoff): 7.7 min (840 k-points) and 29 min (1,728 k-points) on 16 vCPUs (Intel Xeon).", "r²SCAN+rVV10 single point (8 atoms, 384 k-points): 40 s on 16 vCPUs (AMD EPYC).", "Together these used 10 vCPU-hours."]}}